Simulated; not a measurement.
{"fragment": "CH3C(CH2)NCHC", "formula": "C5H6N", "face": "δ-Ni₂Si(100)", "about": "Part of a network of reactions for the thermal atomic layer deposition of Ni2Si on itself. The slab was cut from the crystal at rev-vdW-DF2's lattice (a = 5.016, b = 3.715, c = 7.040 Å), and is 6.9 Å thick, with its lowest 44% of atoms held and Ni outermost. In rev-vdW-DF2 it had the lowest surface energy, by only 1 to 3%, of 57 endings of 9 low-index faces that aren't polar, each in its smallest cell, at chemical potentials midway between those of the film's equilibria with its two neighbouring solids. In rev-vdW-DF2's tests of this slab with Cl, CO and an adatom, a finer k-mesh than the energies' moved an energy of adsorption by up to 0.007 eV (0.5%), a wider cell (where the site was the same) by 0.009 eV (0.7%), and more held layers by 0.07 eV (5.0%), where the percentages are of those energies' mean size. The film is taken to be this form of the crystal, though it may grow in another, or be amorphous.", "method": "Plane-wave PAW DFT. rev-vdW-DF2 made the structures and vibrations, from starts that learned potentials proposed, and r²SCAN+rVV10, optB88-vdW and RPBE are single points on those structures. optB88-vdW is close kin to rev-vdW-DF2, so their agreement shows little, and RPBE has no dispersion, so it binds large fragments too weakly. A star marks what is adsorbed. Each fragment is alone in its cell on a clean face, where a film that grows is crowded and rough. Energies are electronic, with no zero-point energy unless they say so. The slab is Ni48Si24, with its lowest 32 atoms held, in a cell of 1.05 nm² by 25 Å, with a dipole correction. Its k-mesh is 2×2 shifted for structures and 3×3 for energies, which are extrapolated from a Gaussian smearing of 0.2 eV. Each energy had a search for lower electronic states. rev-vdW-DF2's also tested for a magnet, and the other methods have spin only where it found one. Free molecules and solids were relaxed in rev-vdW-DF2 too, in cells and meshes of their own, and each method has one cutoff for them and the slab. Atoms count as bonded within 1.22 times the sum of their covalent radii plus 0.1 Å, and hollows of different stacking aren't told apart. Wavenumbers are with the slab held still, so by the reduced mass the stretch of a bond to one of its atoms is too low, by up to about half where that atom is much the lighter.", "search": "The learned potential PET-MAD relaxed 112 starts, which were made by docking it at random sites. It then tried 96 changes to the lowest. Another learned potential relaxed 144 more starts. DFT relaxed 5 of the proposed structures.", "known_errors": ["Against 9 binding energies of H, O and small molecules on Ru, Rh and Ir, derived from measurements, the mean absolute error was 0.33 eV (29% of the mean size) in rev-vdW-DF2, 0.49 (43%) in r²SCAN+rVV10, 0.33 (29%) in optB88-vdW and 0.29 (25%) in RPBE. In rev-vdW-DF2, all of them were too strong. RPBE's error is mostly that of NH₃ and two alkanes, which it binds too weakly or not at all. In rev-vdW-DF2, 7 differences between them of over 0.2 eV (0.61 on average) were 25% off, and 100% had the right sign. So rev-vdW-DF2 missed our pass mark (0.2 eV and 25%, with differences under 50% off and 85% right in sign). Trends between faces are barely tested. No measured case had a halogen, a precursor or a large ligand, or was on Mo or a compound.", "A random 75 early fragments were searched again, about three times as hard and from another seed. In rev-vdW-DF2 that found a state over 0.1 eV lower (3% of a mean formation energy) in 6 of them, by at most 0.8 eV. The larger ones among them had had about 50 to 65 starts on PET-MAD, where later ones have 112."], "first_starts_that_became_something_else_on_PET-MAD": {"cyclo[C(CH3)CH2CCHN]*": 3, "CH3C(CH2)NCCH*": 1, "cyclo[C(CH2)(CH3)CCHN]*": 1}, "formation_energy_eV": {"reaction": "5 CH4(g) + NH3(g) → CH3C(CH2)NCHC* + 8.5 H2(g)", "rev-vdW-DF2": 5.54, "r²SCAN+rVV10": 6.16, "optB88-vdW": 5.51, "RPBE": 7.72, "range": "2.21 eV, 35% of their mean size (0.65 eV without RPBE)", "signs": "agree"}, "in_rev-vdW-DF2": {"bonded": "C to 3 Ni and 1 Si; N to 1 Si; C to 1 Ni (×2)", "bonds_to_the_slab_Å": {"C1–Si(s)": [1.9], "C1–Ni(s)": [1.96, 1.98, 2.15], "N4–Si(s)": [1.89], "C5–Ni(s)": [2.16], "C6–Ni(s)": [2.04]}, "own_bonds_Å": {"C1–C2": 1.43, "C2–N4": 1.34, "N4–C5": 1.42, "C5–C6": 1.4, "C5–C9": 1.5}, "bader_charge_e": -1.51, "bader_charges_e": {"C1": -1.01, "C2": 0.5, "N4": -1.39, "C5": 0.27, "C6": -0.12, "C9": 0.03}, "work_function_eV": {"clean": 4.95, "with_it": 4.11}, "d_band_centre_of_the_bonded_atoms_when_clean_eV": -1.57, "largest_move_of_a_slab_atom_Å": 0.8, "poses_and_their_eV_above_it_on_the_structures_mesh": [["C to 3 Ni and 1 Si; N to 1 Si; C to 1 Ni (×2)", 0.0], ["C to 2 Ni and 1 Si; C to 1 Ni (×2); N to 1 Ni", 0.22], ["C to 3 Ni and 1 Si; N to 1 Si; C to 1 Ni (×2)", 0.22], ["C to 2 Ni and 1 Si; C to 1 Ni; N to 1 Ni; C to 1 Si", 0.25], ["C to 2 Ni and 1 Si; N to 1 Ni; C to 1 Ni (×2)", 0.35]], "structure_Å": "C1 0.00 0.00 0.17; C2 0.77 0.53 1.26; H3 0.30 0.97 2.15; N4 2.10 0.55 1.13; C5 2.99 1.42 1.83; C6 4.33 1.01 1.96; H7 4.98 1.61 2.61; H8 4.61 -0.03 1.83; C9 2.41 2.54 2.64; H10 1.96 2.15 3.57; H11 3.19 3.26 2.91; H12 1.61 3.07 2.08; Ni(s) 0.52 0.64 -1.81; Si(s) -1.36 -1.32 0.13; Ni(s) -1.55 0.98 -0.57; Ni(s) 0.89 -1.48 -0.76; Si(s) 2.63 0.20 -0.64; Ni(s) 4.22 1.86 0.11"}, "notes_on_the_results": {"doubts": ["It moves an atom of the slab by 0.8 Å, so it doesn't simply lie on the face as that was cut."]}, "run_times": ["a search for a fragment's poses with the learned potential PET-MAD (84 atoms): 845 s on 16 vCPUs (Intel Xeon).", "relaxations with a learned potential, and not DFT (84 atoms): 24 s on one shared H100.", "rev-vdW-DF2 relaxation of a slab, 6 runs (72 to 84 atoms): 23 to 1,541 s each on 16 vCPUs (AMD EPYC, Intel Xeon).", "rev-vdW-DF2 single point on a slab, with a search for lower electronic states, 3 runs (72 to 84 atoms): 17 to 313 s each on 16 vCPUs (AMD EPYC).", "r²SCAN+rVV10 single point on a slab, with a search for lower electronic states, 2 runs (72 to 84 atoms): 100 to 497 s each on 16 vCPUs (AMD EPYC, Intel Xeon).", "optB88-vdW single point on a slab, with a search for lower electronic states, 2 runs (72 to 84 atoms): 37 to 183 s each on 16 vCPUs (AMD EPYC, Intel Xeon).", "RPBE single point on a slab, with a search for lower electronic states, 2 runs (72 to 84 atoms): 30 to 43 s each on 16 vCPUs (AMD EPYC).", "rev-vdW-DF2 force constants of an adsorbate by finite differences in the DFT code, 2 runs (84 atoms): 740 to 857 s each on 16 vCPUs (Intel Xeon)."]}